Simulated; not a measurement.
{"series": "Ions by the loss of Me-amd from MCl3(Me-amd), in the gas", "what_changes": "the central atom, M", "about": "These values are gathered from the members' own records, and the series may have further members that aren't given here. A pair of members is compared in the methods that have both. The methods disagree on it if two put it in opposite orders, each by more than any stated margin, and it's otherwise too close to tell if one is within that margin. Signs are counted likewise. A percentage is null where the mean size is within the margin. Agreement between methods doesn't show that they're right.", "quantities": [{"quantity": "the threshold at 0 K of dissociative attachment, with the electron on what is lost, in eV", "methods_and_checks": ["A threshold is the least energy that an electron has to bring for the parts at rest, with no barrier or resonance calculated, and a negative one means that the step gives out energy. Single points in PySCF, in a triple-zeta basis with diffuse functions (quadruple zeta for CCSD(T)), on ωB97X-D3(BJ) structures, with a shared spin–orbit shift and, unless the value is vertical, zero-point energy. A member may never have been made. Each ion has the lowest form that any start reached. Other isomers weren't searched for, and may lie lower. Thresholds of attachment aren't checked against measurements."], "members": [{"member": "e⁻ + TiCl3(Me-amd) → TiCl3 + Me-amd⁻", "ωB97M-V": 1.67, "PBE0-D3(BJ)": 1.89, "r²SCAN-D4": 2.07, "B2GP-PLYP-D3(BJ)": 2.16}, {"member": "e⁻ + ZrCl3(Me-amd) → ZrCl3 + Me-amd⁻", "ωB97M-V": 3.04, "PBE0-D3(BJ)": 3.06, "r²SCAN-D4": 2.97, "B2GP-PLYP-D3(BJ)": 3.24}, {"member": "e⁻ + HfCl3(Me-amd) → HfCl3 + Me-amd⁻", "ωB97M-V": 3.52, "PBE0-D3(BJ)": 3.48, "r²SCAN-D4": 3.37, "B2GP-PLYP-D3(BJ)": 3.67}, {"member": "e⁻ + SiCl3(Me-amd) → SiCl3 + Me-amd⁻", "ωB97M-V": 2.73, "PBE0-D3(BJ)": 2.62, "r²SCAN-D4": 2.41, "B2GP-PLYP-D3(BJ)": 2.68}, {"member": "e⁻ + GeCl3(Me-amd) → GeCl3 + Me-amd⁻", "ωB97M-V": 1.62, "PBE0-D3(BJ)": 1.65, "r²SCAN-D4": 1.48, "B2GP-PLYP-D3(BJ)": 1.77}], "agreement": {"margin": 0.05, "all methods": {"on_each_member's_sign": {"agree": 5, "disagree": 0}, "on_each_pair's_order": {"agree": 9, "disagree": 0, "too_close_to_tell": 1}}, "PBE0-D3(BJ) against ωB97M-V": {"on_each_member's_sign": {"agree": 5, "disagree": 0}, "on_each_pair's_order": {"agree": 9, "disagree": 0, "too_close_to_tell": 1}, "mean_difference": 0.024, "mean_absolute_difference_as_percent_of_the_mean_size": 3.3, "mean_absolute_difference_in_changes_between_members_as_percent_of_their_mean_size": 14.1}, "r²SCAN-D4 against ωB97M-V": {"on_each_member's_sign": {"agree": 5, "disagree": 0}, "on_each_pair's_order": {"agree": 9, "disagree": 0, "too_close_to_tell": 1}, "mean_difference": -0.056, "mean_absolute_difference_as_percent_of_the_mean_size": 8.6, "mean_absolute_difference_in_changes_between_members_as_percent_of_their_mean_size": 29.4}, "B2GP-PLYP-D3(BJ) against ωB97M-V": {"on_each_member's_sign": {"agree": 5, "disagree": 0}, "on_each_pair's_order": {"agree": 9, "disagree": 0, "too_close_to_tell": 1}, "mean_difference": 0.188, "mean_absolute_difference_as_percent_of_the_mean_size": 8.3, "mean_absolute_difference_in_changes_between_members_as_percent_of_their_mean_size": 21.9}}}, {"quantity": "the threshold at 0 K of dissociative ionisation, in eV", "methods_and_checks": ["A threshold is the least energy that an electron has to bring for the parts at rest, with no barrier or resonance calculated, and a negative one means that the step gives out energy. Single points in PySCF, in a triple-zeta basis with diffuse functions (quadruple zeta for CCSD(T)), on ωB97X-D3(BJ) structures, with a shared spin–orbit shift and, unless the value is vertical, zero-point energy. A member may never have been made. Each ion has the lowest form that any start reached. Other isomers weren't searched for, and may lie lower. The check that follows covers only the members that are marked as within it. On 16 measured thresholds of dissociative ionisation (of halomethanes, three hydrides and three carbonyls), ωB97M-V is off by a mean of 0.25 eV (2.1%), which passes the limit of 3% that was set beforehand, as do its trends."], "members": [{"member": "e⁻ + TiCl3(Me-amd) → TiCl3⁺ + Me-amd + 2 e⁻", "ωB97M-V": 12.53, "PBE0-D3(BJ)": 12.44, "r²SCAN-D4": 12.3, "B2GP-PLYP-D3(BJ)": 12.69}, {"member": "e⁻ + ZrCl3(Me-amd) → ZrCl3⁺ + Me-amd + 2 e⁻", "ωB97M-V": 12.61, "PBE0-D3(BJ)": 12.45, "r²SCAN-D4": 12.31, "B2GP-PLYP-D3(BJ)": 12.84}, {"member": "e⁻ + HfCl3(Me-amd) → HfCl3⁺ + Me-amd + 2 e⁻", "ωB97M-V": 12.98, "PBE0-D3(BJ)": 12.8, "r²SCAN-D4": 12.72, "B2GP-PLYP-D3(BJ)": 13.2}, {"member": "e⁻ + SiCl3(Me-amd) → SiCl3⁺ + Me-amd + 2 e⁻", "ωB97M-V": 12.16, "PBE0-D3(BJ)": 12.15, "r²SCAN-D4": 11.96, "B2GP-PLYP-D3(BJ)": 12.28}, {"member": "e⁻ + GeCl3(Me-amd) → GeCl3⁺ + Me-amd + 2 e⁻", "ωB97M-V": 11.79, "PBE0-D3(BJ)": 11.75, "r²SCAN-D4": 11.65, "B2GP-PLYP-D3(BJ)": 12.01}], "agreement": {"margin": 0.05, "all methods": {"on_each_member's_sign": {"agree": 5, "disagree": 0}, "on_each_pair's_order": {"agree": 9, "disagree": 0, "too_close_to_tell": 1}}, "PBE0-D3(BJ) against ωB97M-V": {"on_each_member's_sign": {"agree": 5, "disagree": 0}, "on_each_pair's_order": {"agree": 9, "disagree": 0, "too_close_to_tell": 1}, "mean_difference": -0.096, "mean_absolute_difference_as_percent_of_the_mean_size": 0.8, "mean_absolute_difference_in_changes_between_members_as_percent_of_their_mean_size": 16.3}, "r²SCAN-D4 against ωB97M-V": {"on_each_member's_sign": {"agree": 5, "disagree": 0}, "on_each_pair's_order": {"agree": 9, "disagree": 0, "too_close_to_tell": 1}, "mean_difference": -0.226, "mean_absolute_difference_as_percent_of_the_mean_size": 1.8, "mean_absolute_difference_in_changes_between_members_as_percent_of_their_mean_size": 13.4}, "B2GP-PLYP-D3(BJ) against ωB97M-V": {"on_each_member's_sign": {"agree": 5, "disagree": 0}, "on_each_pair's_order": {"agree": 10, "disagree": 0}, "mean_difference": 0.19, "mean_absolute_difference_as_percent_of_the_mean_size": 1.5, "mean_absolute_difference_in_changes_between_members_as_percent_of_their_mean_size": 9.9}}}, {"quantity": "the threshold at 0 K of dissociative attachment, with the electron on what remains, in eV", "methods_and_checks": ["A threshold is the least energy that an electron has to bring for the parts at rest, with no barrier or resonance calculated, and a negative one means that the step gives out energy. Single points in PySCF, in a triple-zeta basis with diffuse functions (quadruple zeta for CCSD(T)), on ωB97X-D3(BJ) structures, with a shared spin–orbit shift and, unless the value is vertical, zero-point energy. A member may never have been made. Each ion has the lowest form that any start reached. Other isomers weren't searched for, and may lie lower. Thresholds of attachment aren't checked against measurements."], "members": [{"member": "e⁻ + TiCl3(Me-amd) → TiCl3⁻ + Me-amd", "ωB97M-V": 1.17, "PBE0-D3(BJ)": 1.42, "r²SCAN-D4": 1.8, "B2GP-PLYP-D3(BJ)": 1.93}, {"member": "e⁻ + ZrCl3(Me-amd) → ZrCl3⁻ + Me-amd", "note": "The methods disagree on the spin of ZrCl3⁻: the triplet is lower in PBE0-D3(BJ), by up to 0.02 eV. The relaxed ZrCl3⁻ is taken as the singlet in every method. In the reference determinant of B2GP-PLYP-D3(BJ), ZrCl3⁻ is a mixture of spins (⟨S²⟩ is 0.62, against 0.00 for a pure singlet), which makes B2GP-PLYP-D3(BJ) less sure.", "ωB97M-V": 3.31, "PBE0-D3(BJ)": 3.34, "r²SCAN-D4": 3.26, "B2GP-PLYP-D3(BJ)": 3.71}, {"member": "e⁻ + HfCl3(Me-amd) → HfCl3⁻ + Me-amd", "ωB97M-V": 3.87, "PBE0-D3(BJ)": 3.86, "r²SCAN-D4": 3.84, "B2GP-PLYP-D3(BJ)": 4.11}, {"member": "e⁻ + SiCl3(Me-amd) → SiCl3⁻ + Me-amd", "ωB97M-V": 1.38, "PBE0-D3(BJ)": 1.4, "r²SCAN-D4": 1.29, "B2GP-PLYP-D3(BJ)": 1.6}, {"member": "e⁻ + GeCl3(Me-amd) → GeCl3⁻ + Me-amd", "ωB97M-V": -0.57, "PBE0-D3(BJ)": -0.52, "r²SCAN-D4": -0.66, "B2GP-PLYP-D3(BJ)": -0.26}], "agreement": {"margin": 0.05, "all methods": {"on_each_member's_sign": {"agree": 5, "disagree": 0}, "on_each_pair's_order": {"agree": 9, "disagree": 1}}, "PBE0-D3(BJ) against ωB97M-V": {"on_each_member's_sign": {"agree": 5, "disagree": 0}, "on_each_pair's_order": {"agree": 9, "disagree": 0, "too_close_to_tell": 1}, "mean_difference": 0.068, "mean_absolute_difference_as_percent_of_the_mean_size": 3.5, "mean_absolute_difference_in_changes_between_members_as_percent_of_their_mean_size": 5.0}, "r²SCAN-D4 against ωB97M-V": {"on_each_member's_sign": {"agree": 5, "disagree": 0}, "on_each_pair's_order": {"agree": 9, "disagree": 1}, "mean_difference": 0.074, "mean_absolute_difference_as_percent_of_the_mean_size": 8.6, "mean_absolute_difference_in_changes_between_members_as_percent_of_their_mean_size": 13.6}, "B2GP-PLYP-D3(BJ) against ωB97M-V": {"on_each_member's_sign": {"agree": 5, "disagree": 0}, "on_each_pair's_order": {"agree": 9, "disagree": 1}, "mean_difference": 0.386, "mean_absolute_difference_as_percent_of_the_mean_size": 18.7, "mean_absolute_difference_in_changes_between_members_as_percent_of_their_mean_size": 11.3}}}]}